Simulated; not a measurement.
{"formula": "ScGeTaO6", "space_group": "P4_2nm", "property": "lattice thermal conductivity", "of": {"temperature_K": 300}, "method": {"name": "the phonons' Boltzmann equation with three-phonon, four-phonon and isotope scattering, and wave-like tunnelling between branches, on forces from r²SCAN", "program": "The DFT code, phono3py 4.13 and FourPhonon 1.3, with our own scripts for the force constants", "known_error": "In our test of r²SCAN near 300 K on 44 crystals that are bonded in three dimensions, it lay typically 13% above single crystals' measured values and 50% above polycrystals', and one in ten was off by a factor of 2."}, "notes": ["The conductivity is a mean over directions, for the perfect lattice as it is at 0 K, whether or not that survives to this temperature.", "The force constants were fitted to the forces in 78 randomly displaced supercells, with Born charges found by perturbation theory with r²SCAN.", "The strongest bonds set the cubic forces' share, which says little of a loosely held atom.", "The carriers' medians are weighted by the heat that each mode carries, and that of the free path needn't be the product of the other two. These medians follow whichever modes still carry the heat, so more scattering can raise them.", "Branches are counted from the lowest at each wavevector.", "The phonons' mesh has 405 wavevectors, and a listed mode's share of the heat is that of all its equivalent wavevectors together. The modes nearest Γ also stand for the longer waves that the mesh misses, so their shares, and those of the lowest frequencies, depend on the mesh.", "Tunnelling between branches is in the conductivity, and is left out of the shares of the heat and of the medians.", "The crystal is taken as perfectly ordered, and any mixing of its elements on one kind of site, as in a solid solution, would usually lower the conductivity, and greatly if their masses differ widely.", "Wavevectors q are in the reciprocal axes of the conventional cell.", "The values leave out spin–orbit coupling.", "The remaining notes are on the crystal's structure and ground state.", "The gap in r²SCAN is typically 20 to 30% too narrow, by our tests."], "structure": {"cell": {"a": 4.649, "c": 9.135}, "sites": [["Sc", "2a", 0, 0, 0], ["Ge", "2a", 0, 0, 0.3303], ["Ta", "2a", 0, 0, 0.6673], ["O", "4c", 0.1836, 0.1836, 0.4898], ["O", "4c", 0.1962, 0.1962, 0.178], ["O", "4c", 0.208, 0.208, 0.8192]], "relaxed_in": "r²SCAN", "starting_structure": "a calculated one from the Alexandria database"}, "values": {"conductivity_W_per_m_K": 11, "conductivity_by_axis_W_per_m_K": {"a": 11, "b": 11, "c": 9.3}, "isotopically_pure_conductivity_W_per_m_K": 11, "conductivity_in_100_nm_grains_W_per_m_K": 6.4, "conductivity_by_axis_within_one_100_nm_grain_W_per_m_K": {"a": 7.1, "b": 7.1, "c": 5.1}, "frequency_below_which_heat_is_carried_in_100_nm_grains_cm-1": {"50%": 94, "90%": 288}, "percent_of_heat_by_the_lowest_three_branches_in_100_nm_grains": 55, "lattice_thermal_diffusivity_mm2_per_s": 3.8, "isochoric_heat_capacity_MJ_per_m3_K": 2.77, "heat_carriers": {"median_free_path_nm": 60, "median_speed_km_per_s": 3.5, "median_lifetime_ps": 12, "percent_of_heat_capacity_that_carries_half_the_heat": 0.69}, "frequency_below_which_heat_is_carried_cm-1": {"50%": 68, "90%": 228}, "percent_of_heat_by_frequency_cm-1": {"0 to 50": 27, "50 to 100": 43, "100 to 150": 15, "150 to 200": 4, "200 to 250": 3, "250 to 300": 3, "300 to 350": 2, "over 350": 4}, "percent_of_heat_by_branch": {"1": 33, "2": 20, "3": 17, "4": 4, "5": 7, "6": 1, "7 to 54": 17}, "modes_that_carry_the_most_heat": [{"branch": 1, "at": "q = (1/9, 0, 0)", "equivalent_wavevectors": 4, "frequency_cm-1": 32, "speed_km_per_s": 3.8, "lifetime_ps": 110, "percent_of_heat": 6.7}, {"branch": 3, "at": "q = (0, 0, 1/5)", "equivalent_wavevectors": 2, "frequency_cm-1": 62, "speed_km_per_s": 8.3, "lifetime_ps": 40, "percent_of_heat": 4.9}, {"branch": 1, "at": "q = (1/9, 0, 1/5)", "equivalent_wavevectors": 8, "frequency_cm-1": 44, "speed_km_per_s": 3.9, "lifetime_ps": 41, "percent_of_heat": 4.0}, {"branch": 3, "at": "q = (1/9, 0, 0)", "equivalent_wavevectors": 4, "frequency_cm-1": 53, "speed_km_per_s": 6.4, "lifetime_ps": 24, "percent_of_heat": 3.9}, {"branch": 1, "at": "q = (1/9, 1/9, 0)", "equivalent_wavevectors": 4, "frequency_cm-1": 32, "speed_km_per_s": 2.7, "lifetime_ps": 130, "percent_of_heat": 3.4}, {"branch": 1, "at": "q = (1/9, 1/9, 1/5)", "equivalent_wavevectors": 8, "frequency_cm-1": 42, "speed_km_per_s": 3.0, "lifetime_ps": 55, "percent_of_heat": 3.0}, {"branch": 2, "at": "q = (1/9, 1/9, 0)", "equivalent_wavevectors": 4, "frequency_cm-1": 44, "speed_km_per_s": 3.6, "lifetime_ps": 61, "percent_of_heat": 2.7}, {"branch": 1, "at": "q = (2/9, 1/9, 1/5)", "equivalent_wavevectors": 16, "frequency_cm-1": 65, "speed_km_per_s": 3.8, "lifetime_ps": 17, "percent_of_heat": 2.5}], "heat_capacity_weighted_anharmonic_linewidth_percent_of_frequency": 1.8, "cubic_forces_at_classical_thermal_displacements_percent_of_harmonic": 13, "four_phonon_percent_of_heat_carrying_phonons_scattering": 4, "tunnelling_percent_of_conductivity": 5}, "ground_state": {"method": "r²SCAN", "program": "dft", "energy_above_hull_meV_per_atom": 57, "magnetic_order": "none"}, "notes_on_the_results": {"notes": ["The conductivity would be 4% higher without four-phonon scattering, and unchanged in the relaxation-time approximation.", "Our own correction for the longest sound waves, which phono3py's mesh samples poorly, gives 15% of the conductivity.", "The grains' walls are taken to scatter every phonon. The conductivity in grains includes 0.57 W/(m K) of tunnelling, which was calculated again with the walls' scattering added to the modes' widths. The values by axis within one grain include tunnelling.", "Tunnelling isn't calculated again for the mean values without four-phonon scattering and with one isotope of each element, but is held at 0.57 W/(m K).", "By the fitted force constants, the lowest optical mode at Γ is 82 cm⁻¹, moving the atoms mostly perpendicular to c, with 76% of its kinetic energy on Ta and 10% on Sc; and the lowest mode of the waves that double the cell, at Z, is 57 cm⁻¹, moving the atoms mostly perpendicular to c, with 58% of its kinetic energy on Ta, 19% on Ge and 15% on O. A mode can be low because its atoms are heavy, so these shares needn't show which atom is held most loosely.", "A separate calculation of its harmonic spectrum, by frozen waves, found no imaginary mode at its own wavevectors."]}, "run_times": {"this_property": ["Drawing of randomly displaced supercells: 2 s on 4 vCPUs (AMD EPYC).", "r²SCAN single point, 22 runs: from 17 s to 24 s (both of those: 54 atoms, 2×2×2 k-mesh) on 4 vCPUs (AMD EPYC), summing to 7.7 min.", "r²SCAN single point, 60 runs: from 9 s (90 atoms, 3 k-points) to 30 s (90 atoms, 8 k-points) on 16 vCPUs (AMD EPYC), summing to 15 min.", "r²SCAN DFPT permittivity and Born charges with their ground state (18 atoms, 64 k-points, further k-points of its own for the field's response): 15 s on 16 vCPUs (AMD EPYC).", "phono3py and FourPhonon, phonon Boltzmann transport with three-phonon scattering and randomly sampled four-phonon processes, after a fit of force constants to given forces (18 atoms, 405 three-phonon q-points): 3.0 min on 16 vCPUs (AMD EPYC).", "Together these used 5.3 vCPU-hours."]}}